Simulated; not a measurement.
{"formula": "HfRhPt", "space_group": "P6_3/mmc", "property": "orbital make-up of the electronic states", "method": {"name": "r²SCAN, with Löwdin's projections of the states", "program": "our DFT code", "known_error": "In our tests on 61 crystals, our DFT code and VASP agreed within 0.05 eV on a centre and 1 point on a share nine times in ten, but another choice of orbitals often changes a share by 10 to 60% of itself, and typically moves a centre by 0.1 eV, or by 0.3 for an early metal's d and 0.7 for a metal's p."}, "notes": ["Our DFT code projects the states on free atoms' orbitals, made orthogonal by Löwdin's method, and our own script averages over energy, so counts and shares are approximate.", "A shell's centre is the mean energy of the middle 80% of its filled states, over all its element's atoms, and its marks are the means around their 10% and 90% points. Its count includes its share of the bonds, so a formally empty shell has one too.", "Energies are from the Fermi level, and states are counted down to −12 eV, or −17 for Hf 5d. A shell may have gaps between its marks, so its centre is a mean and needn't be a level. Weight in a distant band can pull a mark far out, and the centre too.", "Densities of states are of both spins, and are converged to about 5%, except beside narrow peaks and in dips. Those at the Fermi level are averaged over about 0.1 eV, so beside a steep edge they take in its tail.", "The rest of the states lies in shells that aren't named, such as most elements' outer s, or in no orbital, as between the atoms. Most metals' empty p shells aren't projected on, so their neighbours' counts and shares take in part of that weight.", "These states are calculated without spin–orbit coupling, which would split Hf 5d and Pt 5d."], "structure": {"cell": {"a": 4.525, "c": 5.504}, "sites": [["Hf", "2c", "1/3", "2/3", 0.25], ["Rh", "2d", "1/3", "2/3", 0.75], ["Pt", "2a", 0, 0, 0]], "relaxed_in": "r²SCAN", "starting_structure": "a calculated one from the Alexandria database"}, "values": {"filled_shells": {"Hf 5d": {"electrons_per_atom": 2.8, "centre_eV": -3.46, "lower_mark_eV": -5.8, "upper_mark_eV": -1.0}, "Rh 4d": {"electrons_per_atom": 8.4, "centre_eV": -2.8, "lower_mark_eV": -5.1, "upper_mark_eV": -1.2}, "Pt 5d": {"electrons_per_atom": 8.9, "centre_eV": -3.79, "lower_mark_eV": -5.5, "upper_mark_eV": -1.6}}, "states_at_the_fermi_level_per_eV_per_atom": 0.56, "mean_states_per_eV_per_atom_in_ranges_from_the_fermi_level": {"−1.5 to 0 eV": 0.57, "−0.3 to 0 eV": 0.5, "0 to 0.3 eV": 0.57, "0 to 1.5 eV": 0.56}, "shares_at_the_fermi_level_percent": {"Hf 5d": 38, "Rh 4d": 25, "Pt 5d": 13, "the rest": 24}, "states_at_the_fermi_level_per_eV_per_atom_of_its_element": {"Hf 5d": 0.64, "Rh 4d": 0.41, "Pt 5d": 0.21}}, "ground_state": {"method": "r²SCAN", "program": "our DFT code", "energy_above_hull_meV_per_atom": 65, "magnetic_order": "none"}, "notes_on_the_results": {"notes": ["Within 1.5 eV of the Fermi level the density of states, per eV and atom and averaged over about 0.1 eV, is highest (1.11) at the lower end of that range. Within 1.5 eV of the Fermi level it is lowest (0.27) at +0.70 eV."]}, "run_times": {"this_property": ["Our DFT code, r²SCAN single point with density of states (6 atoms, 567 k-points, 3,468-point k-mesh for the density of states): 39 s on 4 vCPUs (AMD EPYC)."]}}